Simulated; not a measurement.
{"formula": "CaNb2O6", "space_group": "Pbcn", "property": "relaxed structure and ground state", "method": {"name": "PBEsol", "program": "VASP 6.6.1", "in_general": "The crystal is relaxed with density functional theory in VASP, a plane-wave PAW code, using PBEsol, a GGA functional, with spin. DFT starts from a learned potential's guess (PET-MAD or PET-OMat) where that lies near the starting structure, and from the starting structure too where the guess goes far. A few collinear magnetic orders are tried wherever a moment survives, and the relaxation keeps the starting symmetry unless such an order lowers it. All this is at 0 K, for perfectly ordered crystals, without zero-point energy, spin–orbit coupling, a Hubbard U or long-range dispersion forces. VASP gives the energies, forces and stresses, and our own optimiser moves the atoms and the cell, with the stress corrected for the finite cutoff."}, "structure": {"cell": {"a": 14.948, "b": 5.762, "c": 5.193}, "sites": [["Ca", "4c", 0, 0.2205, 0.25], ["Nb", "8d", 0.1651, 0.3146, 0.7011], ["O", "8d", 0.0879, 0.0983, 0.5947], ["O", "8d", 0.0996, 0.4291, 0.9943], ["O", "8d", 0.2427, 0.3613, 0.3767]], "relaxed_in": "PBEsol", "starting_structure": "a measured one from the Crystallography Open Database", "before_relaxation": {"space_group": "Pbcn", "cell": {"a": 14.926, "b": 5.752, "c": 5.204}, "sites": [["Ca", "4c", 0, 0.2244, 0.25], ["Nb", "8d", 0.1653, 0.3166, 0.7013], ["O", "8d", 0.0893, 0.0997, 0.596], ["O", "8d", 0.1003, 0.428, 0.9944], ["O", "8d", 0.2424, 0.3649, 0.3734]]}}, "values": {"volume_Å3_per_atom": 12.42, "density_g_per_cm3": 4.78, "formation_energy_eV_per_atom": -2.937, "band_gap_eV": 3.77, "least_direct_gap_eV": 3.86, "magnetic_order": "none"}, "measured": ["Measured at an unlisted temperature: a = 14.926 Å, b = 5.752 Å and c = 5.204 Å (Cummings and Simonsen, American Mineralogist 55, 90, 1970; COD 9000191). The relaxed volume is 0.1% larger. In the measured cell, the relaxed fractional coordinates put every atom within 0.03 Å of its measured place."], "notes_on_the_results": {"notes": ["Relaxed CaNb₂O₆: space group Pbcn, 36 atoms in the primitive cell, 12.42 Å³ per atom, 4.78 g/cm³", "Neighbours: Ca has 8 O (4 at 2.33, 2 at 2.40 and 2 at 2.81 Å). Nb has 6 O (5 at 1.79 to 2.07 and 1 at 2.38 Å) [NbO₆ octahedron, uneven bonds, angles 71 to 104°]. O1 has 1 Nb at 1.79 Å and 2 Ca at 2.33 and 2.40 Å. O2 has 2 Nb at 1.93 and 2.07 Å (114° apart) and 2 Ca at 2.33 and 2.81 Å. O3 has 3 Nb (1 at 1.94, 1 at 2.06 and 1 at 2.38 Å, the nearest two 136° apart). The shortest Nb–Nb distance is 3.36 Å, Ca–Nb 3.45 Å and Ca–Ca 3.63 Å.", "Formation energy: −2.937 eV per atom, from fcc Ca (space group Fm-3m), bcc Nb (space group Im-3m) and O₂ molecules.", "Magnetism: no moments survive from a start with parallel spins.", "Band gap (PBEsol): 3.77 eV, indirect, from a point near k = (0, 0, 0.33) to Γ. The least direct gap is 3.86 eV, at Γ. Here k is in the reciprocal axes of the conventional cell."]}, "run_times": {"this_calculation": ["VASP, PBEsol single point, 2 runs (36 atoms): 5.5 min (50 k-points) and 27 min (12 k-points, spin-polarised, light settings) on 32 vCPUs (AMD EPYC).", "The learned potential PET-OMat, finite-difference Hessian to precondition DFT's relaxation (36 atoms): 17 s on 4 vCPUs (AMD EPYC).", "VASP, PBEsol relaxation (36 atoms, 12 k-points, 5 steps): 9.9 min on 32 vCPUs (AMD EPYC).", "VASP, PBEsol single point with band energies (36 atoms, 24 k-points, bands at 59 k-points): 21 min on 32 vCPUs (AMD EPYC).", "Together these used 34 vCPU-hours."]}}